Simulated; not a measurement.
{"formula": "Tl4CaPu3O12", "space_group": "Im-3m", "property": "relaxed structure and formation energy", "method": {"name": "r²SCAN+U (U = 1 eV on Pu)", "program": "dft", "known_error": "On 18 oxides and halides of Np and Pu in our tests, each left out of the fit of its elements' energies, it missed measured formation enthalpies by 0.04 eV per atom on average, but, partly against estimated enthalpies, it put some halides 0.05 to 0.27 too low."}, "notes": ["A learned potential took the relaxation's first steps, and DFT finished it. No distortion of lower symmetry was looked for, except any that an order of spins or orbitals brings, so the crystal may be unstable against one.", "The values with spin–orbit coupling rest on a further run, with no atom moved and the spins started along c. All the others leave it out.", "The hull is built from a list of measured and predicted phases of these elements, in the same method. Most of those were relaxed by a learned potential and then loosely by DFT, which in a few left the potential's cell as it was.", "The energies of the metals with a U, and of O₂, F₂ and Cl₂, each have a shift that is fitted to measured formation enthalpies.", "The density takes Pu's mass number as 244.", "A label such as O1 counts that element's sites, in the structure's order.", "The formation energy is relative to hcp Tl, fcc Ca, Pu's fitted energy and O₂'s fitted energy.", "Our list of phases has no other structure of this formula, so none was compared.", "The moments on plutonium are the spins alone, without the orbital moment, which opposes the spin and is usually as large or larger. The real moments on plutonium, and their order, may be quite different, or they may vanish.", "Plutonium has no stable isotope, so this crystal is radioactive.", "The formation energy isn't corrected for spin–orbit coupling.", "In our tests on NpO₂ and PuO₂, the gap in r²SCAN+U was 0.9 to 1.4 eV too narrow (against the measured gaps in McCleskey et al., J. Appl. Phys. 113, 013515, 2013).", "r²SCAN+U can choose the wrong magnetic order, or give one to a crystal that really has none."], "caution": "Some of these results are doubtful; see the notes after them.", "structure": {"cell": {"a": 8.609}, "sites": [["Tl", "8c", 0.25, 0.25, 0.25], ["Ca", "2a", 0, 0, 0], ["Pu", "6b", 0, 0.5, 0.5], ["O", "12d", 0.25, 0, 0.5], ["O", "12e", 0.2772, 0, 0]], "relaxed_in": "r²SCAN+U (U = 1 eV on Pu)", "before_relaxation": {"source": "a calculated one from the Alexandria database", "space_group": "Im-3m", "cell": {"a": 8.676}, "sites": [["Tl", "8c", 0.25, 0.25, 0.25], ["Ca", "2a", 0, 0, 0], ["Pu", "6b", 0, 0.5, 0.5], ["O", "12d", 0.25, 0, 0.5], ["O", "12e", 0.2763, 0, 0]]}}, "values": {"formation_energy_eV_per_atom": -2.193, "energy_above_hull_meV_per_atom": 150, "band_gap_eV": 0.99, "density_g_per_cm3": 9.28, "volume_Å3_per_atom": 15.95, "magnetic_order": "ferromagnetic", "kind_of_order_is_decided_in_this_method": true, "net_moment_μB_per_formula_unit": 6.0, "band_gap_with_spin_orbit_eV": 0.93, "dimensions_of_bonding": 3, "is_polar": false, "nearest_neighbours_Å": {"Pu–O": 1.92, "Ca–O": 2.39, "Tl–O": 3.04}, "neighbours": {"Tl": "12 O (6 at 3.04 and 6 at 3.05 Å) [TlO₁₂ cuboctahedron]", "Ca": "6 O at 2.39 Å [CaO₆ octahedron]", "Pu": "6 O (2 at 1.92 and 4 at 2.15 Å, the nearest two 180° apart) [PuO₆ octahedron, uneven bonds]", "O1": "2 Pu at 2.15 Å (180° apart) and 4 Tl at 3.04 Å", "O2": "1 Pu at 1.92 Å, 1 Ca at 2.39 Å and 4 Tl at 3.05 Å"}, "shortest_distances_of_other_pairs_Å": {"Tl–Ca": 3.73, "Tl–Pu": 3.73}, "lowest_mixture_of_other_formulas": [{"formula": "PuO2", "space_group": "Fm-3m", "share_of_atoms": 0.45, "formation_energy_eV_per_atom": -3.613, "structure_is_from": "the Materials Project"}, {"formula": "Tl2CaO4", "space_group": "Cmcm", "share_of_atoms": 0.35, "formation_energy_eV_per_atom": -1.578, "structure_is_from": "the Materials Project"}, {"formula": "Tl4O3", "space_group": "P2_1/m", "share_of_atoms": 0.117, "formation_energy_eV_per_atom": -0.791, "structure_is_from": "the Materials Project"}, {"formula": "Tl2O3", "space_group": "Ia-3", "share_of_atoms": 0.083, "formation_energy_eV_per_atom": -0.872, "structure_is_from": "the Materials Project"}], "energy_above_that_mixture_meV_per_atom": 150}, "notes_on_the_results": {"notes": ["Through its 12 O, Tl shares faces with 6 Tl, 2 Ca and 6 Pu, and corners with 12 Tl. Through its 6 O, Ca shares faces with 8 Tl, and corners with 6 Pu. Through its 6 O, Pu shares faces with 8 Tl, and corners with 2 Ca and 4 Pu (Pu–O–Pu 180°).", "An order of the f orbitals shifts atoms by up to 0.03 Å, which is averaged out in the structure that is given. Before that averaging, Pu has 6 O (2 at 1.92, 2 at 2.12 and 2 at 2.18 Å).", "Occupations of the f shells' natural orbitals, out of 1 for each spin, with U = 1 eV on Pu: Pu, majority 0.99, 0.97, 0.57, 0.36, 0.30, 0.24, 0.22 and minority 0.37, 0.24, 0.22, 0.14 × 2, 0.08, 0.01. These 5f orbitals are found without spin–orbit coupling, which would mix them, so the real states are combinations of them.", "The electrons with a U may settle in several states, and this is the lowest that a search found in this cell. The orbitals with a U have less symmetry than the starting structure, and the atoms were free to follow.", "Whether the band gap is direct is left open, since the calculated cell is nearly 4 copies of a smaller one, whose bands it folds together.", "Spin–orbit coupling changes the gap by at most a third, and on average narrows the direct gaps by under a third of the least one, so the bands are taken not to be inverted by it."]}, "run_times": {"relaxation_and_ground_state": ["The learned potential PET-OMat, first guess at the structure, which DFT may not use (20 atoms): 13 s on 4 vCPUs (AMD EPYC).", "r²SCAN+U single point, 10 runs (20 atoms): from 15 s (3×3×3 k-mesh, light settings) to 94 s (3×3×3 k-mesh, spin-polarised) on 4 vCPUs (Intel Xeon), summing to 7.1 min.", "r²SCAN+U single point, 7 runs (spin-polarised): from 25 s (20 atoms, 3×3×3 k-mesh) to 4.0 min (80 atoms, 8 k-points, light settings) on 16 vCPUs (Intel Xeon), summing to 11 min.", "r²SCAN+U search for the lowest filling of the orbitals, 3 runs (20 atoms, 2×2×2 k-mesh, spin-polarised, light settings): 35 s to 7.2 min each on 4 vCPUs (Intel Xeon), summing to 10 min.", "r²SCAN+U relaxation (20 atoms, 3×3×3 k-mesh, spin-polarised, 5 steps): 2.6 min on 4 vCPUs (Intel Xeon).", "r²SCAN+U relaxation, 5 runs (spin-polarised): from 48 s (20 atoms, 5×5×5 k-mesh, 2 steps) to 2.7 h (40 atoms, 128 k-points, 11 steps) on 16 vCPUs, summing to 2.7 h.", "r²SCAN+U relaxation (80 atoms, 64 k-points, spin-polarised, 5 steps): 1.7 h on 32 vCPUs (Intel Xeon).", "r²SCAN+U single point with band energies, 4 runs (20 atoms, spin-polarised): from 34 s (32 k-points, bands at 14 k-points) to 79 s (256 k-points, bands at 37 k-points) on 16 vCPUs, summing to 3.5 min.", "r²SCAN+U+SOC single point with band energies, 2 runs (20 atoms, 32 k-points): 6.1 min (bands at 14 k-points) and 33 min (with a search for the band edges over many further k-points) on 16 vCPUs (Intel Xeon).", "Together these used 113 vCPU-hours."]}}